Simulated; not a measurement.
{"formula": "K2Mn(SO4)2·2H2O", "space_group": "P-1", "property": "relaxed structure and ground state", "method": {"name": "revPBE+D3", "program": "dft", "in_general": "The crystal is relaxed with density functional theory in a plane-wave PAW code, using revPBE+D3, with spin. That is revPBE, a GGA functional, with the D3(BJ) correction for dispersion forces. DFT starts from a learned potential's guess (PET-MAD or PET-OMat) where that lies near the starting structure, and from the starting structure too where the guess goes far. A few collinear magnetic orders are tried wherever a moment survives, and the relaxation keeps the starting symmetry unless such an order lowers it. All this is at 0 K, for perfectly ordered crystals, without zero-point energy, spin–orbit coupling or a Hubbard U."}, "caution": "Some of these results are doubtful; see the notes after them.", "structure": {"cell": {"a": 6.587, "b": 7.36, "c": 10.742, "alpha": 72.72, "beta": 74.29, "gamma": 69.95}, "sites": [["K", "2i", 0.2112, 0.2514, 0.0984], ["K", "2i", 0.2612, 0.7302, 0.4314], ["Mn", "2i", 0.2463, 0.0339, 0.7498], ["H", "2i", 0.162, 0.4308, 0.7207], ["H", "2i", 0.2637, 0.6609, 0.8605], ["H", "2i", 0.3702, 0.6814, 0.7074], ["H", "2i", 0.3699, 0.3342, 0.7933], ["S", "2i", 0.255, 0.7743, 0.0753], ["S", "2i", 0.2699, 0.2277, 0.413], ["O", "2i", 0.0764, 0.3723, 0.3588], ["O", "2i", 0.1101, 0.8733, 0.1863], ["O", "2i", 0.141, 0.6583, 0.0407], ["O", "2i", 0.1917, 0.1073, 0.547], ["O", "2i", 0.2343, 0.7306, 0.7709], ["O", "2i", 0.2943, 0.3185, 0.7304], ["O", "2i", 0.3075, 0.9346, 0.9564], ["O", "2i", 0.3929, 0.0858, 0.3222], ["O", "2i", 0.4212, 0.3317, 0.4242], ["O", "2i", 0.4646, 0.6424, 0.119]], "relaxed_in": "revPBE+D3", "starting_structure": "a measured one from the Crystallography Open Database", "before_relaxation": {"space_group": "P-1", "cell": {"a": 6.574, "b": 7.332, "c": 10.7, "alpha": 72.89, "beta": 73.91, "gamma": 69.77}, "sites": [["K", "2i", 0.2094, 0.2512, 0.0997], ["K", "2i", 0.265, 0.734, 0.4267], ["Mn", "2i", 0.2475, 0.0274, 0.7495], ["H", "2i", 0.181, 0.409, 0.7205], ["H", "2i", 0.271, 0.668, 0.841], ["H", "2i", 0.335, 0.685, 0.718], ["H", "2i", 0.337, 0.327, 0.7836], ["S", "2i", 0.254, 0.7761, 0.0755], ["S", "2i", 0.2665, 0.2269, 0.4162], ["O", "2i", 0.0743, 0.3671, 0.363], ["O", "2i", 0.1087, 0.8808, 0.1824], ["O", "2i", 0.1417, 0.6583, 0.0441], ["O", "2i", 0.1894, 0.1053, 0.5476], ["O", "2i", 0.238, 0.7229, 0.7717], ["O", "2i", 0.2877, 0.3141, 0.7306], ["O", "2i", 0.3091, 0.9291, 0.9554], ["O", "2i", 0.3931, 0.089, 0.3244], ["O", "2i", 0.412, 0.3316, 0.4296], ["O", "2i", 0.4595, 0.6484, 0.1208]]}}, "values": {"volume_Å3_per_atom": 12.07, "density_g_per_cm3": 2.62, "formation_energy_eV_per_atom": -1.487, "band_gap_eV": 2.87, "least_direct_gap_eV": 2.87, "magnetic_order": "antiferromagnetic", "net_spin_moment_μB_per_formula_unit": 0.0, "largest_atomic_spin_moment_μB": 4.2}, "measured": ["Measured at an unlisted temperature: a = 6.574 Å, b = 7.332 Å, c = 10.700 Å, α = 72.89°, β = 73.91° and γ = 69.77° (Zeitschrift für Kristallographie 217, 242, 2002; COD 8103745). The relaxed volume is 1.1% larger. In the measured cell, the relaxed fractional coordinates put every atom but H within 0.08 Å of its measured place, and every H within 0.29 Å. A measured place of H is often rough, above all where it was found with X-rays, which hardly see H and put it too near the atom that it is bonded to."], "notes_on_the_results": {"notes": ["Relaxed K₂Mn(SO₄)₂·2H₂O: space group P-1, 38 atoms in the primitive cell, 12.07 Å³ per atom, 2.62 g/cm³", "Neighbours: K1 has 9 O at 2.74 to 3.00 Å. K2 has 8 O at 2.77 to 3.21 Å [1 more O at 3.43 Å]. Mn has 6 O at 2.17 to 2.24 Å [MnO₆ octahedron, angles 85 to 96°]. H1 and H2 have 1 O at 0.98 Å, and face 1 O at 1.88 to 1.93 Å (O–H···O 141 to 159°). H3 and H4 have 1 O at 0.99 to 1.00 Å, and face 1 O at 1.68 to 1.70 Å (O–H···O 163 to 171°). S1 and S2 have 4 O at 1.48 to 1.52 Å. O1, O3 and O9 have 1 S at 1.48 to 1.50 Å and 2 K at 2.77 to 3.00 Å. O2, O7 and O8 have 1 S at 1.51 to 1.52 Å, 1 Mn at 2.18 to 2.24 Å (S–O–Mn 131 to 135°) and 2 K at 2.74 to 2.96 Å. O4 has 1 S at 1.51 Å, 1 Mn at 2.18 Å (S–O–Mn 138°) and 2 K at 2.78 and 3.21 Å. O5 and O6 have 2 H at 0.98 to 1.00 Å (107 to 109° apart), 1 Mn at 2.17 to 2.20 Å and 1 K at 2.87 to 2.94 Å. O10 has 1 S at 1.49 Å and 1 K at 2.83 Å. The shortest K–S distance is 3.40 Å, K–Mn 3.94 Å and K–K 3.97 Å.", "DFT ends in this structure both from the starting structure and from a learned potential's guess.", "Formation energy: −1.487 eV per atom, from bcc K (space group Im-3m), antiferromagnetic γ-Mn (space group I4/mmm, not its usual form), H₂ molecules, orthorhombic S₈ (space group Fddd) and O₂ molecules.", "D3's coefficients for Mn aren't steady in this crystal. As its lengths go from 85% to 102%, their change moves D3's energy by 31 meV per atom, by the program s-dftd3. In our tests of HSE06+D3, crystals in which it moved by over 8 meV per atom typically came out 2% larger in volume than in r²SCAN+rVV10, and others 3% smaller. So this cell and its energy may be false.", "Magnetism: antiferromagnetic, with no net moment. Spins are opposed in all of the Mn–Mn pairs at 5.45 Å and in all at 5.56 Å. The spins form alternating (012) layers, 4.6 Å apart. The moments within atomic spheres, whose radii are about 0.4 of each atom's shortest bond and so grow with it, are Mn ±4.20 μB.", "This is the lowest state found from 16 collinear starts. On the structure relaxed from parallel spins, rougher runs with fewer k-points give the states these energies in meV per Mn, by the share of Mn–Mn pairs that are opposed: this order (all at 5.45 Å, all at 5.56 Å, none at 6.59 Å and all at 7.36 Å), −5.1; all at 5.45 Å, all at 5.56 Å, all at 6.59 Å and all at 7.36 Å, −5.1; all at 5.45 Å, all at 5.56 Å, none at 6.59 Å and none at 7.36 Å, −4.9; all at 5.45 Å, all at 5.56 Å, all at 6.59 Å and none at 7.36 Å, −4.9; parallel, 0. With the full k-points, and relaxed only where that promised a gain, this state lies 5.1 meV per Mn below parallel spins. Relaxing this order promised next to no gain, so its structure is the one to which the parallel start relaxed. The list leaves out further states, from −2.8 up.", "Band gap (revPBE+D3): 2.87 eV, direct. That is in the zone of the magnetic cell, which is twice as large as the crystal's primitive cell and folds its bands."], "on_the_method": {"caveats": ["D3's coefficients for Mn aren't steady in this crystal. As its lengths go from 85% to 102%, their change moves D3's energy by 31 meV per atom, by the program s-dftd3. In our tests of HSE06+D3, crystals in which it moved by over 8 meV per atom typically came out 2% larger in volume than in r²SCAN+rVV10, and others 3% smaller. So this cell and its energy may be false.", "D3's coefficients change steeply with this crystal's size, which may have given it a false cell, energy, modulus or magnetic order."]}}, "run_times": {"this_calculation": ["The learned potential PET-OMat, first guess at the structure, which DFT may not use (38 atoms): 15 s on 4 vCPUs (Intel Xeon).", "revPBE+D3 single point, 27 runs (spin-polarised): from 6 s (38 atoms, 18 k-points, light settings) to 79 s (76 atoms, 48 k-points) on 16 vCPUs, summing to 9.1 min.", "revPBE+D3 relaxation, 2 runs (38 atoms, 18 k-points, spin-polarised): 18 s (8 steps) and 33 s (9 steps) on 16 vCPUs (AMD EPYC).", "revPBE+D3 single point with band energies, 2 runs (76 atoms, 48 k-points, spin-polarised): 71 s (bands at 45 k-points) and 2.7 min (bands at 62 k-points) on 16 vCPUs (AMD EPYC).", "s-dftd3, D3 dispersion energies at several volumes (38 atoms): 2 s on 4 vCPUs (AMD EPYC).", "Together these used 3.7 vCPU-hours."]}}